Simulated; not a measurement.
{"formula": "Fe5Rh", "space_group": "P4/mmm", "property": "plasma frequency and Fermi velocity", "method": {"name": "r²SCAN", "program": "The DFT code and BoltzTraP2 26.3.1", "known_error": "In our tests on 28 metals, its plasma frequencies missed the measured ones by 13% in the median and were mostly too high, most of all in the magnets Fe and FeSn, at 1.7 and 2.6 times the measured."}, "notes": ["BoltzTraP2 interpolated the bands from 270 irreducible k-points. The sums over the Fermi surface are at 300 K, without spin–orbit coupling. The plasma frequency is Drude's, unscreened. All electrons are taken to have one mean free path λ, which isn't calculated. Correlations that make electrons heavier are left out.", "These are the figures of the magnetic order that is given, and can change much with that order.", "The remaining notes are on the crystal's structure and ground state.", "r²SCAN can give a metal moments that are too large, or that the real one lacks, and can choose the wrong order."], "caution": "The crystal's structure or ground state is in some doubt; see the notes after the results.", "values": {"plasma_frequency_eV": 5.5, "rms_fermi_velocity_1e5_m_per_s": 5.54, "resistivity_times_mean_free_path_1e-16_ohm_m2": 11.2, "lowest_plasma_frequency_eV": 5.33, "highest_plasma_frequency_eV": 5.58, "resistivity_times_mean_free_path_along_best_axis_1e-16_ohm_m2": 10.2, "resistivity_times_mean_free_path_along_worst_axis_1e-16_ohm_m2": 13.8, "spin_polarisation_of_current_percent": 47}, "structure": {"cell": {"a": 2.906, "c": 8.733}, "sites": [["Fe", "1a", 0, 0, 0], ["Fe", "2g", 0, 0, 0.3241], ["Fe", "2h", 0.5, 0.5, 0.1608], ["Rh", "1d", 0.5, 0.5, 0.5]], "relaxed_in": "r²SCAN", "starting_structure": "a calculated one from the Alexandria database"}, "ground_state": {"method": "r²SCAN", "program": "dft", "energy_above_hull_meV_per_atom": 0, "magnetic_order": "ferromagnetic"}, "notes_on_the_results": {"notes": ["The plasma frequency is 5.58 eV in the ab plane and 5.33 along c, with a root mean square of 5.50.", "The resistivity times λ is 10.2 × 10⁻¹⁶ Ω m² in the ab plane and 13.8 along c, with a harmonic mean of 11.2.", "The mean plasma frequency is 4.72 eV for the majority spin and 2.83 eV for the minority spin, which add in squares. In these sums the two spins have 0.11 and 0.35 states per eV and atom, with root-mean-square velocities of 9.72 and 3.26 × 10⁵ m/s. With one relaxation time, the current's spin polarisation is 47%, in favour of the majority spin.", "The remaining notes are on the crystal's structure and ground state.", "The ground state leaves out spin–orbit coupling, which is strong on Rh, and can change or remove the moments, and with them the order and any gap."]}, "run_times": {"this_property": ["r²SCAN single point with band energies (6 atoms, 1,152 k-points, bands at 105 k-points, spin-polarised): 24 s on 4 vCPUs (AMD EPYC).", "r²SCAN single point with band energies, 2 runs (6 atoms, 1,152 k-points, spin-polarised): 10 s (bands at 270 k-points) and 13 s (bands at 320 k-points) on 16 vCPUs (AMD EPYC).", "BoltzTraP2, band interpolation and Boltzmann transport, 2 runs (6 atoms, 14 bands): 24 s (270 irreducible k-points) and 35 s (105 irreducible k-points) on 4 vCPUs (AMD EPYC).", "Together these used 12 vCPU-minutes."]}}